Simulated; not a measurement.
{"formula": "Mg7Sn", "space_group": "P-6m2", "property": "Bader charges", "method": {"name": "r²SCAN, with Bader's analysis of the density", "program": "our DFT code", "known_error": "In our tests on over 100 crystals, our DFT code's and VASP's mean charges of an element differed by 0.01 e in the median, and by about 0.3 e at most, in perchlorates, where our DFT code's match a calculation with all the electrons."}, "notes": ["A Bader charge is not an oxidation state: in a salt it's usually smaller, and in an alloy it also counts how the atoms share the space.", "Our own script averages the atoms' charges, and gives any maximum of the density on a bond between two like atoms of a non-metal or metalloid to those atoms.", "Electrons between the atoms, as in an electride, count as an atom's unless the density has a maximum there.", "The values leave out spin–orbit coupling."], "caution": "Some of these results are doubtful; see the notes after them.", "structure": {"cell": {"a": 6.337, "c": 5.186}, "sites": [["Mg", "1a", 0, 0, 0], ["Mg", "3j", 0.5015, 0.4985, 0], ["Mg", "3k", 0.8341, 0.1659, 0.5], ["Sn", "1d", "1/3", "2/3", 0.5]], "relaxed_in": "r²SCAN", "starting_structure": "a calculated one from the Materials Project"}, "values": {"mean_charges_e": {"Mg": null, "Sn": -3.06}, "mean_basin_volumes_Å3": {"Mg": 13.1, "Sn": 54.3}, "electrons_outside_the_atoms_per_formula_unit": null}, "ground_state": {"method": "r²SCAN", "program": "our DFT code", "energy_above_hull_meV_per_atom": 54, "magnetic_order": "none"}, "notes_on_the_results": {"notes": ["The density has maxima away from the nuclei, whose 3.46 electrons per formula unit belong to no atom.", "Some are so faint that a small change of the density could remove them. Mg has +0.93 e with them and about +0.56 without, so its charge is not settled.", "The basins leave out 19% of the cell, where the density is under 0.001 electrons per bohr³ or belongs to no atom.", "The remaining notes are on the crystal's structure and ground state.", "Another structure of this formula, one from Alexandria in space group I4/mmm, lies 12 meV per atom below the crystal."]}, "run_times": {"this_property": ["Our DFT code, r²SCAN single point with Bader charges (8 atoms, 640 k-points): 19 s on 4 vCPUs (AMD EPYC)."]}}